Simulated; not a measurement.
{"formula": "TlHgI", "space_group": "P4/nmm", "property": "effective masses", "method": {"name": "r²SCAN+rVV10 without spin–orbit coupling or phonons, as the bare bands' conductivity masses, averaged over each edge's carriers at 300 K", "program": "The DFT code and BoltzTraP2 26.3.1", "known_error": "In our tests against HSE06 with spin–orbit coupling, r²SCAN's mean masses were 8% off for the electrons of 12 semiconductors and 13% off for the holes of nine, which were mostly too light."}, "notes": ["A carrier's mass is the harmonic mean over directions.", "The distance to the next band is the least at one k-point, among the states within 0.1 eV of the edge.", "Spin–orbit coupling on its heavy atoms can change the masses markedly.", "Values are capped at 50 mₑ. A heavier mass is only rough, and the interpolation's noise can make it far too light.", "The remaining notes are on the crystal's structure and ground state.", "Without spin–orbit coupling, the gap in r²SCAN+rVV10 of a halide of Tl or Pb is typically about 10% too narrow.", "With spin–orbit coupling a gap in r²SCAN+rVV10 is usually too narrow, so it needn't be nearer the real one than the gap without."], "caution": "The crystal's structure or ground state is in some doubt; see the notes after the results.", "structure": {"origin_choice": 2, "cell": {"a": 4.813, "c": 8.974}, "sites": [["Tl", "2c", 0.25, 0.25, 0.2836], ["Hg", "2a", 0.75, 0.25, 0], ["I", "2c", 0.25, 0.25, 0.6543]], "relaxed_in": "r²SCAN+rVV10", "starting_structure": "a calculated one from the Alexandria database"}, "values": {"electron_mass_mₑ": 0.19, "electron_masses_by_direction_mₑ": {"in the ab plane": 0.2, "along c": 0.18}, "electron_density_of_states_mass_mₑ": 0.4, "effective_density_of_conduction_states_at_300_K_per_cm3": 6.3e+18, "conduction_bottom_at": "A", "distance_to_the_next_conduction_band_eV": 0.0, "hole_mass_mₑ": 0.33, "hole_masses_by_direction_mₑ": {"in the ab plane": 0.22, "along c": "over 50"}, "hole_density_of_states_mass_mₑ": 0.96, "effective_density_of_valence_states_at_300_K_per_cm3": 2.4e+19, "valence_top_at": "Z", "distance_to_the_next_valence_band_eV": 1.07}, "ground_state": {"method": "r²SCAN+rVV10", "program": "dft", "energy_above_hull_meV_per_atom": 37, "magnetic_order": "none"}, "notes_on_the_results": {"notes": ["Two bands meet at the conduction bottom, to within 5 meV.", "Holes, whose edge lies at Z: 0.22 mₑ in the ab plane and 540 along c, with a harmonic mean of 0.33. Their density-of-states mass, with all bands and valleys, is 0.96 mₑ. At the edge's own wavevector, the next band lies 1.17 eV lower. Among the states within 0.1 eV of the edge, that vertical distance falls to about 1.07 eV.", "The remaining notes are on the crystal's structure and ground state.", "The crystal's strongest bonds, judged by their lengths, formed layers before its relaxation, and now form a three-dimensional network."]}, "run_times": {"this_property": ["r²SCAN+rVV10 single point with band energies, 2 runs (6 atoms, 100 k-points): 16 s (bands at 102 k-points) and 17 s (bands at 40 k-points) on 4 vCPUs (Intel Xeon).", "r²SCAN+rVV10 single point with band energies, 4 runs (6 atoms, 100 k-points): from 6 s (bands at 160 k-points) to 14 s (bands at 320 k-points) on 16 vCPUs (Intel Xeon), summing to 41 s.", "BoltzTraP2, band interpolation and Boltzmann transport (6 atoms, 3 bands, 507 irreducible k-points): 13 s on 4 vCPUs (Intel Xeon).", "Together these used 14 vCPU-minutes."]}}